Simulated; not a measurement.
{"formula": "Ge3(PO4)F3", "space_group": "P1", "property": "lattice thermal conductivity", "of": {"temperature_K": 600}, "method": {"name": "the phonons' Boltzmann equation with three-phonon, four-phonon and isotope scattering, and wave-like tunnelling between branches, on forces from r²SCAN", "program": "The DFT code, phono3py 4.13 and FourPhonon 1.3, with our own scripts for the force constants", "known_error": "In our tests near 300 K, some in PBEsol, crystals that were too anharmonic for this method or had imaginary modes came out at 0.3 to 4 times the measured value."}, "notes": ["The crystal is taken as perfectly ordered, and any mixing of its elements on one kind of site, as in a solid solution, would usually lower the conductivity, and greatly if their masses differ widely.", "An element's sites are numbered in the order in which the structure lists them.", "Wavevectors q are in the reciprocal axes of the conventional cell.", "The remaining notes are on the crystal's structure and ground state.", "The gap in r²SCAN is typically 20 to 30% too narrow, by our tests."], "caution": "Some of these results are doubtful; see the notes after them.", "values": {"conductivity_W_per_m_K": null}, "structure": {"cell": {"a": 4.625, "b": 6.728, "c": 6.973, "alpha": 113.21, "beta": 104.53, "gamma": 102.87}, "sites": [["Ge", "1a", 0, 0, 0], ["Ge", "1a", 0.0281, 0.4015, 0.6592], ["Ge", "1a", 0.7539, 0.6857, 0.3051], ["P", "1a", 0.4536, -0.0039, 0.6116], ["O", "1a", 0.0987, 0.9638, 0.5747], ["O", "1a", 0.4508, 0.788, 0.4095], ["O", "1a", 0.6089, 0.9953, 0.8337], ["O", "1a", 0.6142, 0.2257, 0.62], ["F", "1a", 0.2047, 0.4433, 0.9397], ["F", "1a", 0.76, 0.8808, 0.1537], ["F", "1a", 0.8916, 0.6817, 0.7885]], "relaxed_in": "r²SCAN", "starting_structure": "a calculated one from the Alexandria database"}, "ground_state": {"method": "r²SCAN", "program": "dft", "energy_above_hull_meV_per_atom": 16, "magnetic_order": "none"}, "notes_on_the_results": {"notes": ["The conductivity isn't settled, since at 600 K the calculated widths of its phonons are on average 48.3% of their frequencies, counting none as over 100%, and we trust this perturbation theory only up to 8%. Without four-phonon scattering, whose calculated rates are unsure once they are so high, the mean width would be 17.1%. The fitted force constants give no imaginary phonon.", "The solution itself came to 1.08 W/(m K), as a mean over directions. That and the figures below may be far off, and count as no values. In our tests, crystals that were too anharmonic mostly came out at 0.4 to 0.9 times their measured conductivities, but CuI at 4 times. The force constants were fitted to the forces in 296 randomly displaced supercells, with Born charges found by perturbation theory with r²SCAN.", "By direction, the solution came to 0.92 W/(m K) along a, 1.13 along b and 1.18 along c, and its principal values are 0.92, 1.10 and 1.22. The lowest lies 9° from a.", "The heat capacity is 2.32 MJ/(m³ K). In displacements as large as classical thermal motion's, the cubic forces are 22% of the harmonic ones. The strongest bonds set that figure, which says little of a loosely held atom. Over all the modes, most of which carry little heat, the phonons' widths are on average 48.3% of their frequencies, and would be 17.1% without four-phonon scattering. Four-phonon collisions make 61% of the scattering of those that carry the heat.", "Half of the heat is carried by phonons below 176 cm⁻¹, and nine tenths below 621, in a spectrum that reaches 1111 and whose widest gap runs from 642 to 969. Half is carried by free paths of over 0.12 nm, in modes that hold 5.3% of the heat capacity. Half is carried by phonons that are faster than 1.5 km/s, and half by those that live longer than 0.10 ps. These medians follow whichever modes still carry the heat, so more scattering can raise them.", "By frequency, in steps of 100 cm⁻¹ from zero, the shares of the heat are 45, 10, 10, 13, 7, 4, 5, 0, 0 and 2%, with 5% above 1000. By branch, counted from the lowest at each wavevector, the first 6 carry 9, 13, 18, 2, 1 and 1%, and the other 27 together 57%.", "These are the 8 modes with the largest shares of the heat on this mesh of 693 wavevectors, each with its number of equivalent wavevectors, its frequency, speed and lifetime, and their joint share: branch 3 at q = (1/11, 0, −1/11), ×2, 27 cm⁻¹, 3.5 km/s, 1.2 ps, 3.7%; branch 3 at q = (1/11, −1/9, 2/99), ×2, 28 cm⁻¹, 3.3 km/s, 1.4 ps, 3.6%; branch 3 at q = (1/11, 0, 4/77), ×2, 27 cm⁻¹, 3.1 km/s, 1.0 ps, 2.6%; branch 2 at q = (1/11, 0, −1/11), ×2, 14 cm⁻¹, 2.2 km/s, 1.8 ps, 2.3%; branch 2 at q = (0, 1/9, −1/9), ×2, 12 cm⁻¹, 2.1 km/s, 1.4 ps, 1.4%; branch 3 at q = (−1/11, 1/9, 13/106), ×2, 28 cm⁻¹, 3.1 km/s, 0.52 ps, 1.0%; branch 1 at q = (1/11, −1/9, 2/99), ×2, 6 cm⁻¹, 1.7 km/s, 1.4 ps, 1.0%; branch 2 at q = (1/11, −1/9, 2/99), ×2, 16 cm⁻¹, 2.2 km/s, 0.76 ps, 0.9%. The modes nearest Γ also stand for the longer waves that the mesh misses, so their shares, and those of the lowest frequencies, depend on the mesh. The four-phonon rates are sampled at random, so the lifetime and share of a mode that is scattered mostly that way can be far off.", "It would be 15% higher without four-phonon scattering, the same with one isotope of each element, and the same by relaxation times. Tunnelling between modes gives 96% of it, or 1.0 W/(m K), which is left out of the shares of the heat above. In grains of 100 nm, whose walls scatter every phonon, it is 1.08 W/(m K), or 100% as much. That includes 1.0 W/(m K) of tunnelling, which was calculated again with the walls' scattering added to the modes' widths. Of the heat in those grains, tunnelling aside, half is carried below 178 cm⁻¹ and nine tenths below 621, and the lowest three branches carry 38%. With tunnelling, the conductivity within such a grain is 0.92 W/(m K) along a, 1.13 along b and 1.18 along c. Tunnelling isn't calculated again for the mean values without four-phonon scattering and with one isotope of each element, but is held at 1.0 W/(m K).", "By the fitted force constants, the lowest optical mode at Γ is 56 cm⁻¹, with 34% of its kinetic energy on Ge (16% on Ge2 and 13% on Ge3), 32% on O (12% on O2 and 10% on O4) and 30% on F (16% on F3 and 11% on F2); and the lowest mode of the waves that double the cell, at q = (0, 1/2, 1/2), is 14 cm⁻¹, with 52% of its kinetic energy on Ge (21% on Ge3 and 21% on Ge2) and 29% on O. Under 40 cm⁻¹ the fit can be off by tens of cm⁻¹, and can hide a weak instability. A mode can be low because its atoms are heavy, so these shares needn't show which atom is held most loosely.", "At 600 K its phonons are strongly damped. Heat then also shifts their frequencies, which is left out, and can change the value by a third or more. The widths and the four-phonon share may be too high, and the conductivity too low, since the crystal has stiff bonds, with phonons up to 1111 cm⁻¹, and where such bonds swing, as in a molecular ion, this method can overstate four-phonon scattering.", "A separate calculation of its harmonic spectrum, by frozen waves, found no imaginary mode at its own wavevectors."]}, "run_times": {"this_property": ["Drawing of randomly displaced supercells: 4 s on 4 vCPUs (AMD EPYC).", "r²SCAN single point, 260 runs: from 9 s (33 atoms, 4 k-points) to 28 s (44 atoms, 2×2×2 k-mesh) on 4 vCPUs (AMD EPYC), summing to 75 min.", "r²SCAN single point, 40 runs: from 6 s to 13 s (both of those: 55 atoms, 9 k-points) on 16 vCPUs (AMD EPYC), summing to 6.1 min.", "r²SCAN DFPT permittivity and Born charges with their ground state (11 atoms, 60 k-points, further k-points of its own for the field's response): 15 s on 16 vCPUs (AMD EPYC).", "phono3py and FourPhonon, phonon Boltzmann transport with three-phonon scattering and randomly sampled four-phonon processes, after a fit of force constants to given forces (11 atoms, 693 three-phonon q-points): 18 min on 16 vCPUs (AMD EPYC).", "Together these used 11 vCPU-hours."]}}